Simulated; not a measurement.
{"formula": "NiGaCrO4", "space_group": "P4_122", "property": "electronic permittivity and Born charges", "method": {"name": "HSE06 perturbation theory, with the ions held, on the structure from r²SCAN+U (U = 2.4 eV on Ni and 1 eV on Cr), in its magnetic order and averaged over that order's domains", "program": "dft", "known_error": "In our tests of HSE06 on 15 magnetic insulators, beside four in which it gave no value or didn't finish, the electronic permittivity was typically 6% from the measured one, and no crystal's mean error was much over 10%, except in two compounds of Eu, whose values were 20 and 51% too high."}, "notes": ["The indices and the reflectance, at normal incidence, hold well below the gap and above the vibrations, and the polarisability is by Clausius and Mossotti's relation. A single permittivity is a mean over directions, and the single index and the reflectance follow from the mean electronic permittivity. The principal indices are listed lowest first, and the birefringence is their spread.", "Tensors have x along a and y in the plane of a and b, and a Born tensor is that of the atom at its site's listed position, with a row for each direction of the field. An element's sites are numbered in the structure's order.", "The structure's stability wasn't tested in HSE06.", "The remaining notes are on the crystal's structure and ground state.", "In our tests on oxides, the gap in r²SCAN with a U missed measured ones by 0.5 eV on average, and was about as often too wide as too narrow.", "r²SCAN+U can choose the wrong magnetic order, or give one to a crystal that really has none."], "caution": "Some of these results are doubtful; see the notes after them.", "values": {"electronic_permittivity": 4.28, "refractive_index": 2.07, "principal_refractive_indices": [2.065, 2.07, 2.07], "birefringence": 0.005, "reflectance_below_the_gap": 0.121, "electronic_polarisability_Å3_per_formula_unit": 8.82, "electronic_permittivity_tensor": [[4.28, 0, 0], [0, 4.28, 0], [0, 0, 4.26]], "born_charges_e": [{"site": "Ni", "mean": 1.97, "tensor": [[2.14, 0, -0.14], [0, 1.76, 0], [-0.13, 0, 2.0]]}, {"site": "Ga", "mean": 3.19, "tensor": [[3.2, -0.03, 0.13], [-0.03, 3.2, -0.13], [-0.05, 0.05, 3.17]]}, {"site": "Cr", "mean": 3.11, "tensor": [[3.2, 0, 0.33], [0, 3.1, 0], [0.32, 0, 3.05]]}, {"site": "O1", "mean": -2.05, "tensor": [[-2.4, -0.3, -0.32], [-0.26, -1.9, 0], [-0.31, 0, -1.84]]}, {"site": "O2", "mean": -2.09, "tensor": [[-1.79, 0.21, -0.03], [0.25, -2.2, -0.26], [-0.03, -0.27, -2.27]]}]}, "structure": {"cell": {"a": 5.854, "c": 8.258}, "sites": [["Ni", "4a", 0, 0.247, 0], ["Ga", "4c", 0.2503, 0.2503, 0.375], ["Cr", "4b", 0.5, 0.2481, 0], ["O", "8d", 0.0121, 0.2583, 0.7508], ["O", "8d", 0.2579, 0.4904, 0.9912]], "relaxed_in": "r²SCAN+U (U = 2.4 eV on Ni and 1 eV on Cr)", "starting_structure": "a calculated one from the Open Quantum Materials Database"}, "ground_state": {"method": "r²SCAN+U", "program": "dft", "energy_above_hull_meV_per_atom": 0, "magnetic_order": "antiferromagnetic"}, "notes_on_the_results": {"notes": ["Those differ slightly, which adds to the error of any difference between the runs, and can by itself fail a check.", "The field's k-mesh was a little too coarse. So HSE06's response is corrected by half of the change that PBEsol+U shows from that mesh to a converged one, since HSE06's electronic permittivity changed by about that share in our tests. Uncorrected, the mean electronic permittivity is 4.21."]}, "run_times": {"this_property": ["HSE06 single point (56 atoms, 4 k-points, spin-polarised): 29 s on 16 vCPUs (AMD EPYC).", "HSE06 DFPT permittivity and Born charges with their ground state (56 atoms, 4 k-points, spin-polarised): 51 min on 32 vCPUs (AMD EPYC).", "PBEsol+U single point (56 atoms, 3×3×3 k-mesh, spin-polarised): 33 s on 4 vCPUs (Intel Xeon 6975P-C).", "PBEsol+U single point (56 atoms, 96 k-points, spin-polarised): 59 s on 16 vCPUs (AMD EPYC).", "PBEsol+U single point with band energies, 3 runs (56 atoms, 96 k-points, spin-polarised): from 78 s (bands at 10 k-points) to 1.7 min (bands at 32 k-points) on 16 vCPUs (AMD EPYC), summing to 4.3 min.", "PBEsol+U DFPT permittivity and Born charges with their ground state (56 atoms, 4 k-points, spin-polarised): 8.8 min on 16 vCPUs (AMD EPYC).", "PBEsol+U DFPT permittivity and Born charges with their ground state (56 atoms, 36 k-points, further k-points of its own for the field's response, spin-polarised): 3.8 min on 16 vCPUs (Intel Xeon).", "Together these used 32 vCPU-hours."]}}